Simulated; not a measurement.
{"property": "migration barrier of a dopant or an impurity", "host": "YOF", "host_structure": "rhombohedral", "guest": "Ru", "defect": "interstitial Ru", "charge": 1, "unpaired_electrons": 1, "choice_of_charge": "A rough first look in r²SCAN tried the charges +4, +3, +2 and +1. This one was taken as the lowest of those over part of the gap. It needn't be the stable one at a given Fermi level.", "definition": "The highest point of the lowest path that was found on which the guest can travel without end in at least one direction, counted from the defect's lowest form (a form is a relaxed local minimum), at a fixed charge and spin. As for diffusion in equilibrium, the path needn't pass through that form, though a guest that starts there has to get out of it first. The guest may take a host atom's site while that atom stays beside it (within 3.3 Å for the lowest form, unless the path has a lower one, and about 4.7 Å on the way, or 0.3 Å more in the larger cell). It leaves out the energy to form the defect, and any trapping at others.", "method": "Plane-wave PAW DFT in our DFT code, on the host's r²SCAN lattice, with the supercell fixed and all atoms free. Forms were relaxed from many starts and joined by climbing-image elastic bands, in r²SCAN at 420 eV, in 96 sites with one mean-value k-point. The search then went on from its low forms and hops in 288 sites with the Γ point. In all it took 150 relaxations and 63 bands in r²SCAN. r²SCAN's barrier is from single points on the deciding structures, at 520 eV with one mean-value k-point. HSE06's adds to each of those the change from r²SCAN to HSE06 in the 96-site cell, where both relaxed the forms and the bands. HSE06 had no search of its own. The number of unpaired electrons was held, and a path on which it changes could be lower. A charged cell has a uniform background, and no correction, which would nearly cancel in a barrier. There is no zero-point, thermal, spin–orbit or added dispersion term.", "known_errors": "Against measured barriers of interstitials, r²SCAN missed 13 in covalent semiconductors, mostly silicon, by 0.11 eV on average (at worst 0.75 too low); 5 of H, Li and He in TiO₂, SnO₂ and In₂O₃ by 0.42 eV on average (at worst 1.15 too low); and 10 loosely measured ones, most in nitrides, by 0.43 eV on average (at worst 1.15 too low). HSE06 did about as well. None was of a halogen or in HfO₂, ZrO₂ or Al₂O₃, and a measured barrier can include trapping or be along a harder direction. The search can miss a lower form or path. A second one, with other random starts and twice the effort, moved 3 of 97 barriers by over 0.1 eV. VASP, on the same structures, came within 0.02 eV of 18 r²SCAN barriers of closed-shell defects in hosts with a gap, on average, and 0.11 at worst.", "doubts": ["Some of these results are doubtful; see the notes after them."], "migration_barrier_eV": {"r2SCAN": 3.29, "HSE06": 3.25}, "r2SCAN_barrier_is_for_travel": "within the (0 0 1) plane", "directions": {"about": "These are r²SCAN's as relaxed, and those by extent count from form A. Directions and planes are in the conventional cell, and stand for their equivalents, which together may span more dimensions than one path does. All but the lowest had a lighter search, and so are upper bounds.", "r2SCAN_barriers_by_extent_of_travel_eV": {"within the (0 0 1) plane": 3.3, "in all three dimensions": 4.0}}, "path": {"about": "Structures and energies here are r²SCAN's as relaxed, before the final single points, and energies count from form A. A letter stands for all of a form's copies by symmetry, and a hop may be taken either way. Up to five of the lowest forms are listed, with those on the path. Other atoms than those named may lie well off their sites.", "forms": {"A": {"r2SCAN_energy_eV": 0.0, "is": "Ru between the sites. Nearest to the guest are 4 O at 2.19 Å, 2 O at 2.44 Å and 2 F at 2.72 Å."}, "B": {"r2SCAN_energy_eV": 0.81, "is": "Ru between the sites. Nearest to the guest are 2 O at 2.15 Å and 6 F at 2.30 to 2.52 Å."}, "C": {"r2SCAN_energy_eV": 1.35, "is": "Ru between the sites. Nearest to the guest are 3 O at 1.97 to 2.01 Å, 1 F at 2.11 Å and 1 Y at 2.35 Å."}}, "hops": [{"hop": 1, "between": ["A", "A"], "largest_moves": "Ru by 3.8 Å", "r2SCAN_energies_along_it_eV": [0.0, 0.0, 0.36, 1.66, 2.78, 3.3, 3.26, 2.39, 0.94, 0.02, 0.0], "is_the_highest": true, "its_moments_or_occupations_change_on_the_way": true}], "a_sequence_of_hops_that_repeats": [1], "at_the_highest_saddle": "Nearest to the guest are 2 O at 1.97 to 1.98 Å, 1 O at 2.23 Å and 2 Y at 2.43 to 2.44 Å."}, "r2SCAN_as_relaxed_by_sites_in_the_supercell_eV": {"96": 3.07, "288": 3.29, "96, for the larger cell's form and saddle": 3.07}, "structures": {"about": "The cells are the host's r²SCAN ones. The atoms are those within 4.5 Å of the guest, in Å from it, as r²SCAN relaxed them. The saddle needn't lie beside the lowest form.", "space_group": "R-3m (166)", "conventional_cell_ang": [[3.796, 0.0, 0.0], [-1.898, 3.288, 0.0], [0.0, 0.0, 18.905]], "supercell_ang": [[15.185, 0.0, 0.0], [7.593, 13.151, 0.0], [0.0, 0.0, 18.905]], "lowest_form": ["Ru 0.00 0.00 0.00", "O 1.74 1.03 -0.84", "O -1.74 1.03 -0.84", "O -1.74 -1.03 0.84", "O 1.74 -1.03 0.84", "O 0.00 -2.26 -0.91", "O 0.00 2.26 0.92", "F 0.00 -0.08 -2.72", "F 0.00 0.07 2.72", "Y 1.92 -1.17 -1.57", "Y 1.92 1.17 1.57", "Y -1.92 -1.17 -1.57", "Y -1.92 1.17 1.57", "Y 0.00 2.32 -1.52", "Y 0.00 -2.32 1.52", "O 3.77 2.18 0.85", "O -3.77 2.18 0.85", "O -3.77 -2.19 -0.85", "O 3.77 -2.19 -0.85", "F 0.00 2.23 -3.85", "F 0.00 -2.24 3.86", "F 3.76 0.02 -2.45", "F -3.76 0.02 -2.45", "F 3.76 -0.02 2.45", "F -3.76 -0.02 2.45"], "highest_saddle": ["Ru 0.00 0.00 0.00", "O -0.90 -0.61 -1.64", "O 1.00 0.37 1.67", "O 0.83 1.99 -0.56", "Y 1.24 0.37 -2.05", "Y -1.09 -0.68 2.08", "O -0.87 -2.42 0.70", "O -2.80 0.32 0.91", "O 2.92 -0.60 -0.89", "Y 1.00 2.60 1.58", "Y -2.88 0.39 -1.44", "F -0.65 1.74 -2.70", "F -1.07 1.56 2.69", "Y -0.90 -2.84 -1.51", "Y 2.96 -0.65 1.46", "F 1.17 -1.84 -2.64", "F 0.82 -1.97 2.70", "O -2.79 2.54 -0.84", "O -0.88 3.68 0.90", "Y -0.90 3.60 -1.35", "Y -2.80 2.58 1.44", "O 2.90 -2.80 0.87", "O 0.98 -3.92 -0.85", "Y 1.00 -3.88 1.40", "F 2.96 1.67 -2.58", "F -2.93 -1.85 -2.50", "F 3.03 1.62 2.54", "Y 2.92 -2.85 -1.41", "F -2.88 -1.87 2.65", "F 1.05 0.40 -4.20", "F -0.93 -0.66 4.23"]}, "notes_on_the_results": {"doubts": ["The lowest form's or the saddle's largest moves, in the smaller cell and then in HSE06, add up to over 0.8 Å, so HSE06's value is less sure."]}, "warnings_in_any_run_including_those_set_aside": {"cutoff_below_recommended": "The cutoff of 420 eV is below the recommended 500 eV.", "changed_orbitals": "An atom's p, d or f electrons moved to other orbitals or atoms between two SCF runs.", "lost_moment": "An atom or the cell lost its initial magnetic moment.", "changed_spin": "The magnetic moment of an atom or the cell changed by 0.2 Bohr magnetons between two SCF runs.", "neb_electronic_states": "The barrier may be based on energies from two different electronic states.", "neb_end_point": "The first end point has a residual force of 0.0919 eV/Å, so the barrier from this end point is underestimated."}, "run_times": ["a first look at one charge, with several r²SCAN relaxations side by side, in our DFT code (97 atoms): 895 s on 16 vCPUs (AMD EPYC).", "a stretch of the search, which is many r²SCAN relaxations and elastic bands, in our DFT code, 5 runs (97 atoms): 6,598 to 8,582 s each on 16 vCPUs (AMD EPYC).", "r²SCAN single point, in our DFT code, 2 runs (97 atoms): 22 to 28 s each on 16 vCPUs (AMD EPYC).", "a stretch of the search, which is many r²SCAN relaxations and elastic bands, in our DFT code, 3 runs (289 atoms): 3,956 to 7,191 s each on 32 vCPUs (AMD EPYC).", "r²SCAN single point, at the higher cutoff and on the finer mesh, in our DFT code, 2 runs (289 atoms): 253 to 333 s each on 16 vCPUs (AMD EPYC).", "relaxations in r²SCAN and then in HSE06, in our DFT code (97 atoms): 338 s on 16 vCPUs (AMD EPYC).", "elastic bands in r²SCAN and then in HSE06, with their ends' relaxations, in our DFT code (97 atoms): 3,592 s on 16 vCPUs (AMD EPYC).", "HSE06 single point, in our DFT code (97 atoms): 216 s on 16 vCPUs (AMD EPYC)."]}